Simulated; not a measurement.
{"title": "H₂O(g) → OH* + H*, at the two atoms of one dimer (bare Ge and bare Ge) on otherwise H-covered Ge(001)-2×1", "sort": "dissociative adsorption", "process": "epitaxy on Ge from the vapour, or its doping, pretreatment or contamination", "equation": "H₂O(g) → OH* + H*", "surface": "H-covered Ge(001)-2×1: rows of dimers, eight to a cell. Each dangling bond bears H, except at the reacting site. The site is the two atoms of one dimer (Ge and Ge), which are bare. What it costs to uncover a site isn't counted. In the equation, * marks a group on the surface.", "molecules": ["water"], "series": [{"series": "dissociative adsorption, as the reaction changes (crystal: Ge; face: (001)-2×1; cover of the other sites: H; at the two atoms of one dimer (bare Ge and bare Ge))", "what_changes": "the reaction", "here": "H₂O(g) → OH* + H*"}, {"series": "dissociative adsorption, as the crystal changes (reaction: H₂O(g) → OH* + H*; face: (001)-2×1; cover of the other sites: H; site: the two atoms of one dimer)", "what_changes": "the crystal", "here": "Ge, at the two atoms of one dimer (bare Ge and bare Ge)"}, {"series": "dissociative adsorption, as the cover of the other sites changes (reaction: H₂O(g) → OH* + H*; crystal: Ge; face: (001)-2×1; at the two atoms of one dimer (bare Ge and bare Ge))", "what_changes": "the cover of the other sites", "here": "H"}, {"series": "dissociative adsorption, as the face changes (reaction: H₂O(g) → OH* + H*; crystal: Ge; cover of the other sites: H)", "what_changes": "the face", "here": "(001)-2×1, at the two atoms of one dimer (bare Ge and bare Ge)"}, {"series": "dissociative adsorption, as the site's atoms change (reaction: H₂O(g) → OH* + H*; crystal: Ge; face: (001)-2×1; cover of the other sites: H; site: the two atoms of one dimer)", "what_changes": "the site's atoms", "here": "at the two atoms of one dimer (bare Ge and bare Ge)"}], "method": {"slab": "The slab has 7 atomic layers, and was built at the bulk's r²SCAN+rVV10 lattice constants. Its lowest two layers are held, as is the underside's ending of H. The top's reconstruction and cover were chosen, and weren't tested against others. For this record DFT relaxed all but the 64 held atoms of the slab's 158 (Ge₁₁₂H₄₆), in a periodic cell of 16.00 by 16.00 Å at 90° (2.56 nm²) that is 25 Å high.", "dft": "Plane-wave PAW DFT in our DFT code, with a cutoff of 540 eV (around which the plane waves fade out), the single k-point (0.25, 0.25), Gaussian smearing of 0.02 eV and a dipole correction. Each gas is one molecule in a box, at the same cutoff. Structures were converged on r²SCAN+rVV10's own forces, to 0.03 eV/Å unless a doubt says otherwise, by our optimiser, in which a learned potential only chooses the next point. Each energy is then a single point with a search for lower electronic states, magnetic ones included. The values in HSE06-D3(BJ), rev-vdW-DF2 and RPBE are such single points on r²SCAN+rVV10's structures, and not those methods' own minima or saddles. RPBE has no dispersion term, so can put a state that dispersion binds, as it does a large adsorbed molecule, far too high.", "search": "Paths were searched with the potential PET-MAD (PET-MAD-S 1.6, learned from r²SCAN without spin), with D3(BJ) added. From 2 choices of reacting atoms it relaxed 103 poses with the bonds half made, tried to climb from 9 of them to saddles, and drove the bonds from 10 other starts, and found 14 paths, repeats included. One of the lowest paths was then tried in DFT. Each saddle has a negative curvature in DFT, and was followed down on both sides. A lower path, or another reaction altogether, may exist. Any barrier between the gas and the path's start wasn't searched for in DFT.", "clusters": "A value “on a cluster” is the slab's in HSE06-D3(BJ), plus the named method's less HSE06-D3(BJ)'s on H14Ge9O, which is cut from each structure around the reacting atoms, with H on its 12 cut bonds. A gas is its own cluster. Those runs are our DFT code's, all-electron and scalar-relativistic, with the functionals in x2c-TZVPPall with added diffuse functions, and with no counterpoise correction. Whatever the cluster leaves out, such as most of a molecule's binding by dispersion, stays the hybrid's. As a test of the cut, the change from r²SCAN+rVV10 to HSE06-D3(BJ) in the barrier differs by 0.02 eV between cluster and slab, or 3% of that value.", "zero_point_terms": "They are harmonic, from the vibrations of 9 atoms at and around the reacting bonds, with all the others held. Each is for r²SCAN+rVV10's own states, and needn't suit a method whose value is between others.", "warnings": "The optimiser's points go through the program's interface for dynamics, which can warn of a trajectory's energy whenever the search jumps to an unrelated structure. A real change of electronic state at a given structure shows against its single point, and is then listed as a doubt."}, "known_errors": ["This sort of step missed our check against measurements. Against 3 measured activation energies of hydrides' and HCl's sticking on Si(001) and Ge(001), with zero-point terms added and the lowest of our mechanisms for each, r²SCAN+rVV10 was off by 0.33 eV on average (98% of their mean size), and too low in each. On the same structures the error was 0.26 eV (77%) in HSE06-D3(BJ), 0.21 eV (62%) in rev-vdW-DF2, 0.19 eV (57%) in RPBE. An apparent activation energy of sticking is only a rough measure of the saddle's energy from the gas.", "In 94 random steps of this kind, a second search with two to four times the tries found a path more than 0.1 eV lower, or one with no barrier, in 6, where barriers averaged 1.0 eV. Six slower ones hadn't ended, and neither search can find a mechanism that wasn't among its routes.", "On our structures, mostly of non-metals, VASP's single points repeated 133 of r²SCAN+rVV10's barriers to 0.008 eV on average (1% of their mean size), and 159 reaction energies to 0.012 eV (1%). A finer k-mesh moved such values by under 0.01 eV on average (under 1%), and by 0.17 eV at most.", "Energies are electronic ones, extrapolated to no smearing, with no zero-point, thermal or entropy terms and no spin–orbit coupling. They hold for this slab and coverage, and the slab's size wasn't varied for this case."], "reacting_bonds": {"site_and_mechanism": "OH goes to a surface Ge atom and H to the other", "bonds_to_form": ["O159–Ge11", "H160–Ge12"], "bonds_to_break": ["O159–H160"]}, "outcome": "One saddle was found on the path.", "values": [{"quantity": "barrier", "definition": "The energy of the saddle less that of the path's start.", "eV": {"r²SCAN+rVV10": 0.67, "HSE06-D3(BJ)": 0.81, "rev-vdW-DF2": 0.75, "RPBE": 0.83, "ωB97M-V on a cluster": 0.92}, "agreement": "The slab's 3 methods with dispersion span 0.14 eV, or 21% of r²SCAN+rVV10's value.", "zero_point_term_to_add_eV": {"r²SCAN+rVV10": -0.16}}, {"quantity": "saddle's energy from the gas", "definition": "The energy of the saddle less that of the reactants apart. It's negative where the saddle lies below the gas's level.", "eV": {"r²SCAN+rVV10": 0.07, "HSE06-D3(BJ)": 0.27, "rev-vdW-DF2": 0.28, "RPBE": 0.62, "ωB97M-V on a cluster": 0.29}, "agreement": "The slab's 3 methods with dispersion agree on the sign, and span 0.21 eV. RPBE, without dispersion, has the same sign as r²SCAN+rVV10.", "zero_point_term_to_add_eV": {"r²SCAN+rVV10": -0.07}}, {"quantity": "reverse barrier", "definition": "The energy of the saddle less that of the path's end.", "eV": {"r²SCAN+rVV10": 1.49, "HSE06-D3(BJ)": 1.55, "rev-vdW-DF2": 1.29, "RPBE": 1.39, "ωB97M-V on a cluster": 1.71}, "agreement": "The slab's 3 methods with dispersion span 0.26 eV, or 17% of r²SCAN+rVV10's value.", "zero_point_term_to_add_eV": {"r²SCAN+rVV10": -0.06}}, {"quantity": "adsorption energy", "definition": "The energy of the path's start less that of the reactants apart. It's negative where the gas binds, before it reacts. Only places near the reacting sites were searched.", "eV": {"r²SCAN+rVV10": -0.61, "HSE06-D3(BJ)": -0.55, "rev-vdW-DF2": -0.48, "RPBE": -0.21, "ωB97M-V on a cluster": -0.63}, "agreement": "The slab's 3 methods with dispersion agree on the sign, and span 0.13 eV, or 21% of r²SCAN+rVV10's value. RPBE, without dispersion, has the same sign as r²SCAN+rVV10.", "zero_point_term_to_add_eV": {"r²SCAN+rVV10": 0.09}}, {"quantity": "reaction energy", "definition": "The energy of the path's end less that of the reactants apart. It's negative where the step releases energy. The product is the minimum in which this path ends, and may not be the lowest.", "eV": {"r²SCAN+rVV10": -1.42, "HSE06-D3(BJ)": -1.28, "rev-vdW-DF2": -1.02, "RPBE": -0.77, "ωB97M-V on a cluster": -1.42}, "agreement": "The slab's 3 methods with dispersion agree on the sign, and span 0.40 eV, or 28% of r²SCAN+rVV10's value. RPBE, without dispersion, has the same sign as r²SCAN+rVV10.", "zero_point_term_to_add_eV": {"r²SCAN+rVV10": -0.01}}], "rate_constants": {"about": "log₁₀ of rates in s⁻¹ over one saddle at one site, by harmonic transition-state theory. Each takes its method's energies, and r²SCAN+rVV10's quantum vibrations of the atoms that the zero-point terms cover, with those under 50 cm⁻¹ raised to that. The spread is that of the methods with dispersion. It isn't the whole error, since tunnelling, other paths, anharmonic motion and the other atoms' entropy are left out. None is given where a barrier is too low for the theory, or from a molecule that the method binds by under 3kT. They haven't been checked against measurements, and aren't rates of growth or etching.", "tables": [{"of": "From the gas over the saddle. It's for a free site and an ideal gas at 1 Torr, and holds while adsorbed molecules mostly desorb again. None is given where they would mostly fill the site.", "rates": [{"celsius": 300, "log10_per_second": {"r²SCAN+rVV10": 2.1, "HSE06-D3(BJ)": 0.3, "rev-vdW-DF2": 0.3, "RPBE": -2.7, "ωB97M-V on a cluster": 0.1}, "spread_in_decades": 2.0}, {"celsius": 400, "log10_per_second": {"r²SCAN+rVV10": 2.1, "HSE06-D3(BJ)": 0.6, "rev-vdW-DF2": 0.6, "RPBE": -2.0, "ωB97M-V on a cluster": 0.4}, "spread_in_decades": 1.7}, {"celsius": 500, "log10_per_second": {"r²SCAN+rVV10": 2.1, "HSE06-D3(BJ)": 0.8, "rev-vdW-DF2": 0.8, "RPBE": -1.4, "ωB97M-V on a cluster": 0.7}, "spread_in_decades": 1.4}]}, {"of": "From the path's start over the saddle. The molecule can desorb instead, so this doesn't rank gases by how readily they react.", "rates": [{"celsius": 300, "log10_per_second": {"r²SCAN+rVV10": 7.3, "HSE06-D3(BJ)": 6.1, "rev-vdW-DF2": 6.6, "RPBE": null, "ωB97M-V on a cluster": 5.1}, "spread_in_decades": 2.2}, {"celsius": 400, "log10_per_second": {"r²SCAN+rVV10": 8.0, "HSE06-D3(BJ)": 6.9, "rev-vdW-DF2": 7.4, "RPBE": null, "ωB97M-V on a cluster": 6.1}, "spread_in_decades": 1.9}, {"celsius": 500, "log10_per_second": {"r²SCAN+rVV10": 8.5, "HSE06-D3(BJ)": 7.5, "rev-vdW-DF2": 7.9, "RPBE": null, "ωB97M-V on a cluster": 6.9}, "spread_in_decades": 1.6}]}, {"of": "Backwards from the path's end over the saddle.", "rates": [{"celsius": 300, "log10_per_second": {"r²SCAN+rVV10": 0.0, "HSE06-D3(BJ)": -0.5, "rev-vdW-DF2": 1.7, "RPBE": 0.9, "ωB97M-V on a cluster": -2.0}, "spread_in_decades": 3.7}, {"celsius": 400, "log10_per_second": {"r²SCAN+rVV10": 1.9, "HSE06-D3(BJ)": 1.4, "rev-vdW-DF2": 3.3, "RPBE": 2.6, "ωB97M-V on a cluster": 0.2}, "spread_in_decades": 3.1}, {"celsius": 500, "log10_per_second": {"r²SCAN+rVV10": 3.3, "HSE06-D3(BJ)": 2.9, "rev-vdW-DF2": 4.5, "RPBE": 3.9, "ωB97M-V on a cluster": 1.8}, "spread_in_decades": 2.7}]}]}, "states": {"about": "All of these are r²SCAN+rVV10's, unless a key names another method. An atom's number is its place in the cell, and a bonded neighbour is any atom within about 1.3 times the sum of the covalent radii, which at a saddle can be a mere contact. Energies count from the surface before the step, with any arriving gas far away. An imaginary wavenumber is from DFT's curvature along a direction that the optimiser's model gave, so its size is a lower limit. Stiff vibrations are the harmonic ones above 1300 cm⁻¹, of the atoms around the reacting bonds alone. Bader's charges are left out where their basins were doubtful, and on a slab with covalent bonds between like atoms, where their signs can mislead. Löwdin's are on another scale, and are too positive by the electrons that their orbitals miss, as their mean shows. A slab's gap and edges are those of the whole thin slab at its k-points, surface states and underside included, so they aren't the material's own. Those points omit Γ, so they can overstate even the slab's gap, and serve only to compare states. Where a molecule has no bound empty level, its LUMO is a state of its box. The dipole is the whole cell's, and is positive where its positive end is on top.", "in_order": [{"state": "the surface before the step", "is": "a minimum", "bonded_neighbours_Å": {"Ge11": "Ge23 2.44, Ge27 2.44, Ge12 2.50", "Ge12": "Ge11 2.50, Ge28 2.52, Ge24 2.52"}, "loewdin_charges_e": {"Ge11": 0.21, "Ge12": -0.1, "mean of all atoms": 0.03}, "gap_eV": {"r²SCAN+rVV10": 1.12, "HSE06-D3(BJ)": 1.5}, "band_edges_from_the_vacuum_eV": {"r²SCAN+rVV10": {"highest_filled": -5.08, "lowest_empty": -3.97}, "HSE06-D3(BJ)": {"highest_filled": -5.24, "lowest_empty": -3.74}}, "dipole_e_Å": 0.15}, {"state": "the arriving gas", "is": "a molecule of H₂O", "lengths_Å": {"O159–H160": 0.96}, "stiff_vibrations_per_cm": [1642, 3812, 3915], "bonded_neighbours_Å": {"O159": "H160 0.96, H161 0.96", "H160": "O159 0.96"}, "loewdin_charges_e": {"O159": -0.73, "H160": 0.43, "mean of all atoms": 0.04}, "homo_lumo_gap_eV": {"r²SCAN+rVV10": 7.22, "HSE06-D3(BJ)": 7.97}}, {"state": "the path's start", "is": "a minimum", "energy_eV": -0.61, "lengths_Å": {"O159–Ge11": 2.23, "H160–Ge12": 3.09, "O159–H160": 0.97}, "stiff_vibrations_per_cm": [1614, 3671, 3782], "bonded_neighbours_Å": {"Ge11": "O159 2.23, Ge27 2.45, Ge23 2.45, Ge12 2.53", "Ge12": "Ge28 2.51, Ge24 2.51, Ge11 2.53", "O159": "H161 0.97, H160 0.97, Ge11 2.23", "H160": "O159 0.97"}, "loewdin_charges_e": {"Ge11": 0.29, "Ge12": -0.19, "O159": -0.6, "H160": 0.44, "mean of all atoms": 0.03}, "gap_eV": {"r²SCAN+rVV10": 1.71, "HSE06-D3(BJ)": 2.1}, "dipole_e_Å": 0.51}, {"state": "the saddle", "is": "a saddle", "energy_eV": 0.07, "lengths_Å": {"O159–Ge11": 1.96, "H160–Ge12": 1.79, "O159–H160": 1.36}, "angles_deg": {"H160–O159–Ge11": 85, "O159–H160–Ge12": 133}, "imaginary_wavenumber_per_cm": 1254, "stiff_vibrations_per_cm": [3753], "bonded_neighbours_Å": {"Ge11": "O159 1.96, Ge27 2.44, Ge23 2.44, Ge12 2.49", "Ge12": "H160 1.79, Ge24 2.46, Ge28 2.46, Ge11 2.49", "O159": "H161 0.97, Ge11 1.96", "H160": "Ge12 1.79"}, "loewdin_charges_e": {"Ge11": 0.39, "Ge12": -0.13, "O159": -0.65, "H160": 0.2, "mean of all atoms": 0.03}, "gap_eV": {"r²SCAN+rVV10": 1.78, "HSE06-D3(BJ)": 2.17}, "dipole_e_Å": 0.27}, {"state": "the path's end", "is": "a minimum", "energy_eV": -1.42, "lengths_Å": {"O159–Ge11": 1.8, "H160–Ge12": 1.54, "O159–H160": 3.49}, "stiff_vibrations_per_cm": [2063, 3816], "bonded_neighbours_Å": {"Ge11": "O159 1.80, Ge27 2.46, Ge23 2.46, Ge12 2.50", "Ge12": "H160 1.54, Ge28 2.45, Ge24 2.45, Ge11 2.50", "O159": "H161 0.96, Ge11 1.80", "H160": "Ge12 1.54"}, "loewdin_charges_e": {"Ge11": 0.51, "Ge12": 0.09, "O159": -0.72, "H160": -0.01, "mean of all atoms": 0.03}, "gap_eV": {"r²SCAN+rVV10": 1.78, "HSE06-D3(BJ)": 2.17}, "dipole_e_Å": 0.09}]}, "structures": {"about": "Positions in Å of the reacting groups and the atoms that hold them, with the vacuum along +z. The slab is periodic in its plane, so two bonded atoms may be printed a cell apart. The minima and saddles are r²SCAN+rVV10's.", "the path's start": "Ge11 9.02 8.00 15.06; Ge12 11.46 8.00 15.73; Ge23 8.11 5.97 14.03; Ge24 11.88 6.11 14.13; Ge27 8.10 10.04 14.07; Ge28 11.88 9.90 14.13; O159 8.24 7.80 17.14; H160 9.06 7.76 17.66; H161 7.84 6.93 17.21", "the saddle": "Ge11 8.91 8.00 15.09; Ge12 11.37 8.00 15.47; Ge23 8.09 5.94 14.07; Ge24 11.90 6.03 14.10; Ge27 8.09 10.06 14.08; Ge28 11.90 9.98 14.11; O159 8.95 8.01 17.05; H160 10.30 7.95 16.90; H161 8.60 7.21 17.45", "the path's end": "Ge11 8.79 8.00 15.32; Ge12 11.28 8.00 15.34; Ge23 8.11 5.99 14.08; Ge24 11.89 6.00 14.08; Ge27 8.11 10.01 14.08; Ge28 11.89 10.00 14.07; O159 8.31 8.01 17.06; H160 11.79 8.00 16.79; H161 7.35 8.05 17.16"}, "run_times": ["relaxations with the learned potential PET-MAD and D3(BJ) (158 atoms): 27 s on 8 vCPUs (Intel Xeon).", "search for the step's paths with the learned potential PET-MAD and D3(BJ) (161 atoms): 3,901 s on 16 vCPUs (AMD EPYC).", "r²SCAN+rVV10 relaxation in our DFT code, with the learned potential PET-MAD choosing the steps, 4 runs (158 to 161 atoms): 125 to 944 s each on 16 vCPUs (AMD EPYC, Intel Xeon).", "r²SCAN+rVV10 single point in our DFT code, with a search for lower electronic states, 7 runs (158 to 161 atoms): 223 to 687 s each on 16 vCPUs (AMD EPYC, Intel Xeon).", "r²SCAN+rVV10 relaxation of a molecule in our DFT code, with the learned potential PET-MAD choosing the steps (3 atoms): 17 s on 8 vCPUs (AMD EPYC).", "r²SCAN+rVV10 single point of a molecule in our DFT code, with a search for lower electronic states (3 atoms): 13 s on 8 vCPUs (AMD EPYC).", "r²SCAN+rVV10 search for saddles and their ends in our DFT code, with the learned potential PET-MAD choosing the steps (161 atoms): 1,383 s on 16 vCPUs (AMD EPYC).", "rev-vdW-DF2 single point of a molecule in our DFT code, with a search for lower electronic states (3 atoms): 9 s on 8 vCPUs (AMD EPYC).", "RPBE single point of a molecule in our DFT code, with a search for lower electronic states (3 atoms): 5 s on 8 vCPUs (AMD EPYC).", "HSE06-D3(BJ) single point of a molecule in our DFT code, with a search for lower electronic states (3 atoms): 10 s on 8 vCPUs (AMD EPYC).", "rev-vdW-DF2 single point in our DFT code, with a search for lower electronic states (158 atoms): 234 s on 16 vCPUs (AMD EPYC).", "RPBE single point in our DFT code, with a search for lower electronic states (158 atoms): 603 s on 16 vCPUs (Intel Xeon).", "HSE06-D3(BJ) single point in our DFT code, with a search for lower electronic states (158 atoms): 53 s on one H100.", "rev-vdW-DF2 single points on 3 structures in our DFT code, with a search for lower electronic states (161 atoms): 764 s on 16 vCPUs (Intel Xeon).", "RPBE single points on 3 structures in our DFT code, with a search for lower electronic states (161 atoms): 2,262 s on 16 vCPUs (Intel Xeon).", "HSE06-D3(BJ) single points on 3 structures in our DFT code, with a search for lower electronic states (161 atoms): 128 s on one H100.", "r²SCAN+rVV10 force constants by finite differences in our DFT code, 4 runs (158 to 161 atoms): 1,139 to 3,302 s each on 16 vCPUs (AMD EPYC, Intel Xeon).", "r²SCAN+rVV10 force constants by finite differences in our DFT code (3 atoms): 33 s on 8 vCPUs (AMD EPYC).", "single points of a molecule or a capped cluster in HSE06-D3(BJ), ωB97M-V, r²SCAN+rVV10, in a triple-zeta basis, in our DFT code, 2 runs (3 to 21 atoms): 4 to 93 s each on 8 vCPUs (AMD EPYC, Intel Xeon).", "single points of a molecule or a capped cluster in HSE06-D3(BJ), ωB97M-V, r²SCAN+rVV10, in a triple-zeta basis, in our DFT code, 3 runs (24 atoms): 37 to 77 s each on 16 vCPUs (AMD EPYC, Intel Xeon)."]}